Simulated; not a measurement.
{"formula": "C16H28CuN4O14", "space_group": "P-1", "property": "magnetic ground state among collinear orders", "method": {"name": "r²SCAN+rVV10", "program": "dft", "known_error": "On insulators without a U in our tests, it told rightly whether a magnet has a net moment or is an antiferromagnet in 124 of 135, missed measured ordered moments by 0.4 μB on average, and gave an order to 9 of 22 that really have none. Its competing phases and elements may have used any of our builds. Put on one zero, their energies agreed within 0.13 meV per atom in nine of ten, but about one magnetic run in fifty ended in another state."}, "notes": ["The moments are spins alone, and a site's is that within a sphere whose radius is about 0.4 of its atom's shortest bond.", "A label such as N1 counts that element's sites, in the structure's order.", "r²SCAN binds monovalent Cu in oxides too weakly against divalent Cu and the metal, by about 0.1 eV for each Cu atom in our test against measurement. So it makes Cu₂O unstable against CuO and Cu, though the real one is stable.", "Without a U, the gap in r²SCAN+rVV10 of a compound with moments on an open d shell can be several times too narrow."], "caution": "Some of these results are doubtful; see the notes after them.", "structure": {"cell": {"a": 6.532, "b": 8.424, "c": 10.877, "alpha": 77.97, "beta": 76.06, "gamma": 67.55}, "sites": [["N", "2i", 0.1428, 0.7481, 0.9803], ["N", "2i", 0.4518, 0.2354, 0.4869], ["H", "2i", 0.099, 0.6094, 0.3791], ["H", "2i", 0.1294, 0.6573, 0.5005], ["H", "2i", 0.1243, 0.8738, 0.2941], ["H", "2i", 0.1311, 0.6899, 0.1747], ["H", "2i", 0.1568, 0.7838, 0.7852], ["H", "2i", 0.2227, 0.0156, 0.2159], ["H", "2i", 0.2781, 0.1415, 0.8499], ["H", "2i", 0.2911, 0.9957, 0.4624], ["H", "2i", 0.3373, 0.9657, 0.621], ["H", "2i", 0.3673, 0.2563, 0.9667], ["H", "2i", 0.3215, 0.2826, 0.4347], ["H", "2i", 0.4099, 0.9409, 0.8787], ["H", "2i", 0.3855, 0.2583, 0.5818], ["H", "2i", 0.4484, 0.69, 0.5532], ["Cu", "1a", 0, 0, 0], ["C", "2i", 0.1731, 0.6356, 0.0866], ["C", "2i", 0.1903, 0.6876, 0.8681], ["C", "2i", 0.2542, 0.4574, 0.0857], ["C", "2i", 0.2692, 0.5115, 0.8589], ["C", "2i", 0.2724, 0.3403, 0.2106], ["C", "2i", 0.2983, 0.4512, 0.7328], ["C", "2i", 0.3049, 0.3947, 0.9698], ["C", "2i", 0.4201, 0.9499, 0.5221], ["O", "2i", 0.0695, 0.7089, 0.422], ["O", "2i", 0.1276, 0.9517, 0.2137], ["O", "2i", 0.1881, 0.4115, 0.3102], ["O", "2i", 0.2803, 0.0384, 0.9145], ["O", "2i", 0.3006, 0.5567, 0.6332], ["O", "2i", 0.3131, 0.2961, 0.7364], ["O", "2i", 0.3668, 0.179, 0.2082]], "relaxed_in": "r²SCAN+rVV10", "starting_structure": "a measured one from the Crystallography Open Database"}, "values": {"magnetic_order": "ferromagnetic", "kind_of_order_is_decided_in_this_method": false, "net_moment_μB_per_formula_unit": 1.0, "magnetisation_T": 0.022, "site_moments_μB": {"N1": 0.05, "Cu": 0.7, "O4": 0.03}, "list_of_orders": [{"order": "spins opposed in none of the Cu–Cu pairs at 6.53 Å, all at 8.42 Å and none at 10.88 Å", "energy_meV_per_magnetic_atom": -0.1}, {"order": "spins opposed in none of the Cu–Cu pairs at 6.53 Å, all at 8.42 Å and all at 10.88 Å", "energy_meV_per_magnetic_atom": -0.1}, {"order": "spins opposed in all of the Cu–Cu pairs at 6.53 Å, all at 8.42 Å and none at 10.88 Å", "energy_meV_per_magnetic_atom": -0.1}, {"order": "spins opposed in all of the Cu–Cu pairs at 6.53 Å, all at 8.42 Å and all at 10.88 Å", "energy_meV_per_magnetic_atom": -0.1}, {"order": "parallel spins", "energy_meV_per_magnetic_atom": 0}]}, "ground_state": {"method": "r²SCAN+rVV10", "program": "dft", "energy_above_hull_meV_per_atom": 133}, "notes_on_the_results": {"notes": ["By their coarse meshes of k-points, the list's energies can be several meV off.", "The lowest orders that were compared lie within 1 meV per magnetic atom of each other, so in this method the crystal would order only below about 10 K, if at all, unless other pairs of spins couple more strongly.", "Its volume ends 6% smaller than in the measured structure from which it began. The calculation leaves out thermal and zero-point expansion.", "The magnetic order is undecided, since the lowest states are too close to rank with confidence. One of them has opposed spins and no net moment, and the values are for another.", "No state is clearly lower than this one, of those found from nine collinear starts. The list's distances and energies, per Cu, are from rougher runs with fewer k-points, on the structure relaxed from parallel spins. With the full k-points, and relaxed only where that promised a gain, the best other state lies 0.1 meV per Cu lower. That is so slight that parallel spins are shown by convention. The gap depends on the order: in r²SCAN+rVV10 and on the same k-points, another state, with opposed spins and no net moment, has a gap that is 0.07 eV wider. The list leaves out further states, from 0.0 up."]}}